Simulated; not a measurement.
{"series": "on hydroxylated wurtzite ZnO(0001), with 5.6 bridging OH per nm²: MEt₃ binds at O–H and loses Et as C₂H₆", "what_changes": "the central atom M", "about": "These values are gathered from the members' own records, and the series may have further members that aren't given here. A pair of members is compared in the methods that have both. The methods disagree on it if two put it in opposite orders, each by more than any stated margin, and it's otherwise too close to tell if one is within that margin. Signs are counted likewise. A percentage is null where the mean size is within the margin. Agreement between methods doesn't show that they're right.", "quantities": [{"quantity": "the barrier from the lowest earlier minimum on the surface to the saddle, in eV", "methods_and_checks": ["Plane-wave PAW DFT on slabs in the DFT code, with no zero-point terms. A learned potential proposed the structures, r²SCAN+rVV10 converged them, and any other method is a single point on those. This sort of step missed our check against measurements. Against 4 measured apparent activation energies, of silanes with silica's OH and of water with Al–CH₃, with zero-point terms added, r²SCAN+rVV10 was off by 0.27 eV on average (31% of their mean size), and too low in 2. On the same structures the error was 0.26 eV (30%) in HSE06-D3(BJ), 0.28 eV (33%) in rev-vdW-DF2, 0.48 eV (56%) in RPBE. Of 5 differences over 0.3 eV between those cases, r²SCAN+rVV10 had the right sign in 3, and was off by 0.45 eV (55%) on average. One reference was measured in supercritical CO₂, and one is our slope through two measured rates. No barrier of a metal precursor, or on a nitride, was checked. As a rough test of energies, one molecule's ligand exchanges in r²SCAN+rVV10 released this share of a whole cycle's measured heat, which includes the film's condensation: 72% for Al₂O₃. RPBE has no dispersion term, so can put a state that dispersion binds, as it does a large adsorbed molecule, far too high. The methods' agreement is therefore also counted without it."], "members": [{"member": "Ga", "note": "Its own record lists a doubt. Its barrier is out of a deeper well, in which a ligand has passed to the surface. ", "r²SCAN+rVV10": 0.99, "HSE06-D3(BJ)": 1.07, "rev-vdW-DF2": 0.96, "RPBE": 1.05}, {"member": "In", "note": "Its own record lists a doubt. Its barrier is out of a deeper well, in which a ligand has passed to the surface.", "r²SCAN+rVV10": 0.76, "HSE06-D3(BJ)": 0.9, "rev-vdW-DF2": 0.8, "RPBE": 1.01, "ωB97M-V": 0.92}], "agreement": {"margin": 0.03, "all methods but RPBE": {"on_each_member's_sign": {"agree": 2, "disagree": 0}, "on_each_pair's_order": {"agree": 1, "disagree": 0}}, "all methods": {"on_each_member's_sign": {"agree": 2, "disagree": 0}, "on_each_pair's_order": {"agree": 1, "disagree": 0}}, "HSE06-D3(BJ) against r²SCAN+rVV10": {"on_each_member's_sign": {"agree": 2, "disagree": 0}, "on_each_pair's_order": {"agree": 1, "disagree": 0}, "mean_difference": 0.11, "mean_absolute_difference_as_percent_of_the_mean_size": 12.6, "mean_absolute_difference_in_changes_between_members_as_percent_of_their_mean_size": 26.1}, "rev-vdW-DF2 against r²SCAN+rVV10": {"on_each_member's_sign": {"agree": 2, "disagree": 0}, "on_each_pair's_order": {"agree": 1, "disagree": 0}, "mean_difference": 0.005, "mean_absolute_difference_as_percent_of_the_mean_size": 4.0, "mean_absolute_difference_in_changes_between_members_as_percent_of_their_mean_size": 30.4}, "RPBE against r²SCAN+rVV10": {"on_each_member's_sign": {"agree": 2, "disagree": 0}, "on_each_pair's_order": {"agree": 1, "disagree": 0}, "mean_difference": 0.155, "mean_absolute_difference_as_percent_of_the_mean_size": 17.7, "mean_absolute_difference_in_changes_between_members_as_percent_of_their_mean_size": 82.6}}}, {"quantity": "the largest rise on the whole way from the reactants to the products, any desorption included, in eV", "methods_and_checks": ["Plane-wave PAW DFT on slabs in the DFT code, with no zero-point terms. A learned potential proposed the structures, r²SCAN+rVV10 converged them, and any other method is a single point on those. This sort of step missed our check against measurements. Against 4 measured apparent activation energies, of silanes with silica's OH and of water with Al–CH₃, with zero-point terms added, r²SCAN+rVV10 was off by 0.27 eV on average (31% of their mean size), and too low in 2. On the same structures the error was 0.26 eV (30%) in HSE06-D3(BJ), 0.28 eV (33%) in rev-vdW-DF2, 0.48 eV (56%) in RPBE. Of 5 differences over 0.3 eV between those cases, r²SCAN+rVV10 had the right sign in 3, and was off by 0.45 eV (55%) on average. One reference was measured in supercritical CO₂, and one is our slope through two measured rates. No barrier of a metal precursor, or on a nitride, was checked. As a rough test of energies, one molecule's ligand exchanges in r²SCAN+rVV10 released this share of a whole cycle's measured heat, which includes the film's condensation: 72% for Al₂O₃. RPBE has no dispersion term, so can put a state that dispersion binds, as it does a large adsorbed molecule, far too high. The methods' agreement is therefore also counted without it."], "members": [{"member": "Ga", "note": "Its own record lists a doubt. Its barrier is out of a deeper well, in which a ligand has passed to the surface. ", "r²SCAN+rVV10": 0.99, "HSE06-D3(BJ)": 1.07, "rev-vdW-DF2": 0.96, "RPBE": 1.05}, {"member": "In", "note": "Its own record lists a doubt. Its barrier is out of a deeper well, in which a ligand has passed to the surface.", "r²SCAN+rVV10": 0.76, "HSE06-D3(BJ)": 0.9, "rev-vdW-DF2": 0.8, "RPBE": 1.01, "ωB97M-V": 0.92}], "agreement": {"margin": 0.03, "all methods but RPBE": {"on_each_member's_sign": {"agree": 2, "disagree": 0}, "on_each_pair's_order": {"agree": 1, "disagree": 0}}, "all methods": {"on_each_member's_sign": {"agree": 2, "disagree": 0}, "on_each_pair's_order": {"agree": 1, "disagree": 0}}, "HSE06-D3(BJ) against r²SCAN+rVV10": {"on_each_member's_sign": {"agree": 2, "disagree": 0}, "on_each_pair's_order": {"agree": 1, "disagree": 0}, "mean_difference": 0.11, "mean_absolute_difference_as_percent_of_the_mean_size": 12.6, "mean_absolute_difference_in_changes_between_members_as_percent_of_their_mean_size": 26.1}, "rev-vdW-DF2 against r²SCAN+rVV10": {"on_each_member's_sign": {"agree": 2, "disagree": 0}, "on_each_pair's_order": {"agree": 1, "disagree": 0}, "mean_difference": 0.005, "mean_absolute_difference_as_percent_of_the_mean_size": 4.0, "mean_absolute_difference_in_changes_between_members_as_percent_of_their_mean_size": 30.4}, "RPBE against r²SCAN+rVV10": {"on_each_member's_sign": {"agree": 2, "disagree": 0}, "on_each_pair's_order": {"agree": 1, "disagree": 0}, "mean_difference": 0.155, "mean_absolute_difference_as_percent_of_the_mean_size": 17.7, "mean_absolute_difference_in_changes_between_members_as_percent_of_their_mean_size": 82.6}}}, {"quantity": "the saddle's energy from the gas, in eV", "methods_and_checks": ["Plane-wave PAW DFT on slabs in the DFT code, with no zero-point terms. A learned potential proposed the structures, r²SCAN+rVV10 converged them, and any other method is a single point on those. This sort of step missed our check against measurements. Against 4 measured apparent activation energies, of silanes with silica's OH and of water with Al–CH₃, with zero-point terms added, r²SCAN+rVV10 was off by 0.27 eV on average (31% of their mean size), and too low in 2. On the same structures the error was 0.26 eV (30%) in HSE06-D3(BJ), 0.28 eV (33%) in rev-vdW-DF2, 0.48 eV (56%) in RPBE. Of 5 differences over 0.3 eV between those cases, r²SCAN+rVV10 had the right sign in 3, and was off by 0.45 eV (55%) on average. One reference was measured in supercritical CO₂, and one is our slope through two measured rates. No barrier of a metal precursor, or on a nitride, was checked. As a rough test of energies, one molecule's ligand exchanges in r²SCAN+rVV10 released this share of a whole cycle's measured heat, which includes the film's condensation: 72% for Al₂O₃. RPBE has no dispersion term, so can put a state that dispersion binds, as it does a large adsorbed molecule, far too high. The methods' agreement is therefore also counted without it."], "members": [{"member": "Ga", "note": "Its own record lists a doubt. Its barrier is out of a deeper well, in which a ligand has passed to the surface. ", "r²SCAN+rVV10": -1.02, "HSE06-D3(BJ)": -1.05, "rev-vdW-DF2": -0.75, "RPBE": 0.54}, {"member": "In", "note": "Its own record lists a doubt. Its barrier is out of a deeper well, in which a ligand has passed to the surface.", "r²SCAN+rVV10": -1.31, "HSE06-D3(BJ)": -1.33, "rev-vdW-DF2": -0.96, "RPBE": 0.69, "ωB97M-V": -1.13}], "agreement": {"margin": 0.03, "all methods but RPBE": {"on_each_member's_sign": {"agree": 2, "disagree": 0}, "on_each_pair's_order": {"agree": 1, "disagree": 0}}, "all methods": {"on_each_member's_sign": {"agree": 0, "disagree": 2}, "on_each_pair's_order": {"agree": 0, "disagree": 1}}, "HSE06-D3(BJ) against r²SCAN+rVV10": {"on_each_member's_sign": {"agree": 2, "disagree": 0}, "on_each_pair's_order": {"agree": 1, "disagree": 0}, "mean_difference": -0.025, "mean_absolute_difference_as_percent_of_the_mean_size": 2.1, "mean_absolute_difference_in_changes_between_members_as_percent_of_their_mean_size": 3.4}, "rev-vdW-DF2 against r²SCAN+rVV10": {"on_each_member's_sign": {"agree": 2, "disagree": 0}, "on_each_pair's_order": {"agree": 1, "disagree": 0}, "mean_difference": 0.31, "mean_absolute_difference_as_percent_of_the_mean_size": 26.6, "mean_absolute_difference_in_changes_between_members_as_percent_of_their_mean_size": 27.6}, "RPBE against r²SCAN+rVV10": {"on_each_member's_sign": {"agree": 0, "disagree": 2}, "on_each_pair's_order": {"agree": 0, "disagree": 1}, "mean_difference": 1.78, "mean_absolute_difference_as_percent_of_the_mean_size": 152.8, "mean_absolute_difference_in_changes_between_members_as_percent_of_their_mean_size": 151.7}}}, {"quantity": "the adsorption energy, in eV", "methods_and_checks": ["Plane-wave PAW DFT on slabs in the DFT code, with no zero-point terms. A learned potential proposed the structures, r²SCAN+rVV10 converged them, and any other method is a single point on those. This sort of step missed our check against measurements. Against 4 measured apparent activation energies, of silanes with silica's OH and of water with Al–CH₃, with zero-point terms added, r²SCAN+rVV10 was off by 0.27 eV on average (31% of their mean size), and too low in 2. On the same structures the error was 0.26 eV (30%) in HSE06-D3(BJ), 0.28 eV (33%) in rev-vdW-DF2, 0.48 eV (56%) in RPBE. Of 5 differences over 0.3 eV between those cases, r²SCAN+rVV10 had the right sign in 3, and was off by 0.45 eV (55%) on average. One reference was measured in supercritical CO₂, and one is our slope through two measured rates. No barrier of a metal precursor, or on a nitride, was checked. As a rough test of energies, one molecule's ligand exchanges in r²SCAN+rVV10 released this share of a whole cycle's measured heat, which includes the film's condensation: 72% for Al₂O₃. RPBE has no dispersion term, so can put a state that dispersion binds, as it does a large adsorbed molecule, far too high. The methods' agreement is therefore also counted without it."], "members": [{"member": "Ga", "note": "Its own record lists a doubt. Its barrier is out of a deeper well, in which a ligand has passed to the surface. ", "r²SCAN+rVV10": -1.79, "HSE06-D3(BJ)": -1.85, "rev-vdW-DF2": -1.41, "RPBE": 0.04}, {"member": "In", "note": "Its own record lists a doubt. Its barrier is out of a deeper well, in which a ligand has passed to the surface.", "r²SCAN+rVV10": -1.91, "HSE06-D3(BJ)": -1.99, "rev-vdW-DF2": -1.5, "RPBE": -0.05, "ωB97M-V": -1.84}], "agreement": {"margin": 0.03, "all methods but RPBE": {"on_each_member's_sign": {"agree": 2, "disagree": 0}, "on_each_pair's_order": {"agree": 1, "disagree": 0}}, "all methods": {"on_each_member's_sign": {"agree": 1, "disagree": 1}, "on_each_pair's_order": {"agree": 1, "disagree": 0}}, "HSE06-D3(BJ) against r²SCAN+rVV10": {"on_each_member's_sign": {"agree": 2, "disagree": 0}, "on_each_pair's_order": {"agree": 1, "disagree": 0}, "mean_difference": -0.07, "mean_absolute_difference_as_percent_of_the_mean_size": 3.8, "mean_absolute_difference_in_changes_between_members_as_percent_of_their_mean_size": 16.7}, "rev-vdW-DF2 against r²SCAN+rVV10": {"on_each_member's_sign": {"agree": 2, "disagree": 0}, "on_each_pair's_order": {"agree": 1, "disagree": 0}, "mean_difference": 0.395, "mean_absolute_difference_as_percent_of_the_mean_size": 21.4, "mean_absolute_difference_in_changes_between_members_as_percent_of_their_mean_size": 25.0}, "RPBE against r²SCAN+rVV10": {"on_each_member's_sign": {"agree": 1, "disagree": 1}, "on_each_pair's_order": {"agree": 1, "disagree": 0}, "mean_difference": 1.84, "mean_absolute_difference_as_percent_of_the_mean_size": 99.7, "mean_absolute_difference_in_changes_between_members_as_percent_of_their_mean_size": 25.0}}}, {"quantity": "the reaction energy, in eV", "methods_and_checks": ["Plane-wave PAW DFT on slabs in the DFT code, with no zero-point terms. A learned potential proposed the structures, r²SCAN+rVV10 converged them, and any other method is a single point on those. This sort of step missed our check against measurements. Against 4 measured apparent activation energies, of silanes with silica's OH and of water with Al–CH₃, with zero-point terms added, r²SCAN+rVV10 was off by 0.27 eV on average (31% of their mean size), and too low in 2. On the same structures the error was 0.26 eV (30%) in HSE06-D3(BJ), 0.28 eV (33%) in rev-vdW-DF2, 0.48 eV (56%) in RPBE. Of 5 differences over 0.3 eV between those cases, r²SCAN+rVV10 had the right sign in 3, and was off by 0.45 eV (55%) on average. One reference was measured in supercritical CO₂, and one is our slope through two measured rates. No barrier of a metal precursor, or on a nitride, was checked. As a rough test of energies, one molecule's ligand exchanges in r²SCAN+rVV10 released this share of a whole cycle's measured heat, which includes the film's condensation: 72% for Al₂O₃. RPBE has no dispersion term, so can put a state that dispersion binds, as it does a large adsorbed molecule, far too high. The methods' agreement is therefore also counted without it."], "members": [{"member": "Ga", "note": "Its own record lists a doubt. In RPBE another of its products lies lower. Its barrier is out of a deeper well, in which a ligand has passed to the surface. ", "r²SCAN+rVV10": -2.44, "HSE06-D3(BJ)": -2.45, "rev-vdW-DF2": -2.16, "RPBE": -1.28}, {"member": "In", "note": "Its own record lists a doubt. Its barrier is out of a deeper well, in which a ligand has passed to the surface.", "r²SCAN+rVV10": -2.45, "HSE06-D3(BJ)": -2.42, "rev-vdW-DF2": -2.16, "RPBE": -1.2, "ωB97M-V": -2.33}], "agreement": {"margin": 0.03, "all methods but RPBE": {"on_each_member's_sign": {"agree": 2, "disagree": 0}, "on_each_pair's_order": {"agree": 0, "disagree": 0, "too_close_to_tell": 1}}, "all methods": {"on_each_member's_sign": {"agree": 2, "disagree": 0}, "on_each_pair's_order": {"agree": 0, "disagree": 0, "too_close_to_tell": 1}}, "HSE06-D3(BJ) against r²SCAN+rVV10": {"on_each_member's_sign": {"agree": 2, "disagree": 0}, "on_each_pair's_order": {"agree": 0, "disagree": 0, "too_close_to_tell": 1}, "mean_difference": 0.01, "mean_absolute_difference_as_percent_of_the_mean_size": 0.8, "mean_absolute_difference_in_changes_between_members_as_percent_of_their_mean_size": null}, "rev-vdW-DF2 against r²SCAN+rVV10": {"on_each_member's_sign": {"agree": 2, "disagree": 0}, "on_each_pair's_order": {"agree": 0, "disagree": 0, "too_close_to_tell": 1}, "mean_difference": 0.285, "mean_absolute_difference_as_percent_of_the_mean_size": 11.7, "mean_absolute_difference_in_changes_between_members_as_percent_of_their_mean_size": null}, "RPBE against r²SCAN+rVV10": {"on_each_member's_sign": {"agree": 2, "disagree": 0}, "on_each_pair's_order": {"agree": 0, "disagree": 0, "too_close_to_tell": 1}, "mean_difference": 1.21, "mean_absolute_difference_as_percent_of_the_mean_size": 49.3, "mean_absolute_difference_in_changes_between_members_as_percent_of_their_mean_size": null}}}]}